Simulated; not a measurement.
{"material": "amorphous SiO₂/largely crystalline HfO₂ with an oxide layer of 75% Pb and 25% Ta", "family": "dipole layers between amorphous silica and largely crystalline hafnia", "design": {"dopant": "Pb", "codopant": "Ta", "share": 25}, "added_cations_1e14_per_cm2": {"Pb": 5.44, "Ta": 1.81}, "method": "Learned potentials made this structure. NEP89 quenched the two films, and PET-MAD relaxed them, and then, with every mass set to 25 u, melted the middle of the stack at 5000 K, held it at 3200 K for 4.5 ps, cooled it to 1400 K in 9 ps and then to 100 K, and relaxed it. r²SCAN at 500 eV (PAW, Γ point, dipole correction) then relaxed it for up to 12 steps, towards 0.12 eV/Å. Atoms tagged 0 stayed where the potentials put them, and those tagged 2 moved as one body. The undoped stacks' and crystalline oxides' values were calculated beforehand in the DFT code, with the same PAW files. A threshold shift is the vacuum step of a blank, which is the same stack with a layer of HfO₂, less this stack's.", "check_against_measurements": "This method missed its check: for six elements, differences between mean shifts were 0.32 V off, where 0.25 was allowed and predicting no change gives 0.44. That supports a large change's direction, and not its size. The other quantities are unchecked. No measured shift was compared for Pb.", "limits": "There is no silicon channel, gate metal or fixed charge, and the layer was put at the interface by hand. The potentials have no explicit long-range electrostatics. PET-MAD's energies favour large dipoles more than r²SCAN's do, so it probably exaggerates differences between layers. The slab's free faces can set its gap. The melt's height is fixed by an assumed volume for each oxide, which the added thickness mostly repeats.", "note": "This is one small glass. Its step scatters from glass to glass by 0.6 to 1.2 V, depending on the layer, so only the mean of many is a prediction. A state's shares are as the DFT code divides it among the atoms, and another division would give other shares.", "zero_of_the_shifts": "The blank only adds HfO₂ to HfO₂, which should shift nothing, yet its vacuum step lies 0.26 ± 0.05 V from that of the stack with no layer, for an unknown cause. So the zero of these shifts is unsure by about that much, and those from the blank were mostly more negative than the measured ones.", "threshold_shift_of_all_cells_V": {"mean": -0.718, "standard_error": 0.073, "cells": 128, "mean_from_the_stack_with_no_layer": -0.453}, "r2SCAN": {"vacuum_step_hafnia_less_silica_eV": -1.905, "slab_gap_eV": 3.497, "highest_filled_state_shares": {"Si": 0.02, "O": 0.75, "Hf": 0.01, "Pb": 0.21, "Ta": 0.01}, "lowest_empty_state_shares": {"Si": 0.02, "O": 0.31, "Hf": 0.0, "Pb": 0.67, "Ta": 0.0}, "threshold_shift_V": 0.509, "largest_force_left_eV_per_angstrom": 0.113, "dopants": {"Pb": {"effective_coordination_number": 3.07, "oxygen_bond_angstrom": 2.313, "share_of_its_oxygens_on_Si": 0.44, "share_of_its_oxygens_on_Hf": 0.38}, "Ta": {"effective_coordination_number": 4.57, "oxygen_bond_angstrom": 1.924, "share_of_its_oxygens_on_Si": 0.2, "share_of_its_oxygens_on_Hf": 0.5}}, "Si_O_Si_bridges": 43, "oxygens_on_one_Si": 10, "O_O_bonds": 0}, "structure_from_the_learned_potentials": {"cell_angstrom": [10.5, 10.5, 30.0], "elements": "Si O O Si O O O O O O O O O O Si O O O O Si O Si O Si O O O Si O O Si O Si Si O O O O O Si O O Si Si Si Si Si O O O O O O Si Si O O O Si Si Si Si O O O O O O Si Si O O O O Hf O O Hf Hf O O Hf O O O O O Hf Hf O O Hf Hf O O Hf O O O O O Hf O O O Hf Hf Hf O O Hf O O O Hf O O O O O O O O Hf O Hf Hf Hf Hf O O O O O O O O Hf Hf Hf Hf O O O Pb O O O O Ta Ta O Pb Pb O O O O O O Pb Pb Pb", "tags": "1001111100110100100000001010110110011001000101000001100100111100111110012212212222211111122211212111212122211212122211221122112121112212122211111111111111111111111", "positions_angstrom": [[6.311, 5.36, 9.981], [6.033, 1.217, 6.486], [3.886, 8.082, 8.802], [9.821, 4.209, 13.016], [7.617, 2.793, 16.194], [9.806, 7.849, 11.228], [10.158, 10.199, 10.206], [6.861, 3.832, 10.221], [4.447, 2.524, 8.212], [1.002, 2.716, 5.449], [0.897, 3.913, 12.938], [6.868, 10.299, 12.681], [8.086, 0.843, 8.171], [1.302, 7.826, 9.783], [3.244, 1.565, 8.742], [6.092, 9.52, 8.018], [9.416, 5.735, 12.518], [9.304, 9.105, 8.22], [6.905, 5.936, 6.214], [1.547, 9.244, 6.052], [5.449, 5.414, 8.464], [9.769, 4.477, 8.681], [0.288, 3.91, 7.581], [2.596, 6.413, 6.176], [5.535, 1.388, 10.962], [10.462, 9.365, 5.773], [8.029, 1.415, 10.801], [6.982, 0.121, 7.188], [3.93, 8.607, 13.131], [8.864, 3.363, 12.034], [2.14, 1.703, 6.064], [7.686, 6.265, 10.389], [3.441, 9.507, 11.916], [4.805, 9.402, 8.989], [7.857, 9.764, 6.12], [9.189, 3.151, 9.36], [1.796, 9.342, 11.62], [8.753, 5.523, 7.991], [1.642, 5.239, 5.578], [9.186, 2.743, 15.711], [5.622, 3.816, 6.313], [9.032, 7.354, 6.157], [8.516, 5.862, 6.427], [6.838, 0.377, 11.231], [4.952, 2.414, 6.661], [9.167, 10.381, 15.755], [9.152, 8.893, 6.585], [4.192, 6.049, 6.156], [2.104, 0.169, 5.512], [2.278, 7.878, 5.47], [9.487, 4.816, 5.566], [3.009, 2.017, 10.265], [7.685, 0.137, 16.392], [5.515, 5.344, 6.829], [2.284, 7.912, 8.553], [4.613, 9.424, 10.676], [2.138, 6.531, 7.73], [2.01, 1.713, 7.7], [8.747, 10.225, 9.297], [0.49, 8.876, 10.734], [9.232, 6.334, 10.983], [8.192, 2.994, 10.622], [3.814, 0.082, 8.58], [1.738, 9.137, 7.656], [10.198, 5.423, 9.987], [7.429, 9.731, 10.172], [5.163, 5.726, 11.021], [3.862, 3.164, 12.413], [4.073, 1.816, 11.53], [0.465, 4.179, 5.991], [3.65, 2.209, 5.714], [3.488, 0.583, 12.4], [7.248, 10.111, 24.485], [2.0, 3.1, 24.502], [7.394, 8.2, 20.449], [2.001, 10.104, 24.49], [4.444, 6.596, 24.551], [2.236, 8.374, 20.421], [5.873, 3.1, 23.011], [9.688, 3.103, 24.548], [7.248, 3.107, 24.478], [0.628, 10.105, 23.018], [9.69, 6.607, 24.542], [1.055, 5.145, 18.603], [8.97, 8.822, 19.457], [9.028, 1.154, 19.226], [3.372, 3.168, 20.639], [4.819, 3.063, 19.057], [7.522, 4.838, 20.396], [2.0, 6.607, 24.501], [4.444, 3.094, 24.546], [0.63, 3.106, 23.027], [2.192, 4.868, 20.414], [8.648, 3.142, 20.653], [10.013, 4.854, 22.733], [4.929, 10.115, 19.181], [2.037, 8.352, 22.539], [3.467, 10.064, 20.717], [6.414, 10.111, 20.805], [2.492, 4.246, 15.758], [7.285, 8.354, 22.534], [10.029, 6.724, 18.977], [10.011, 8.356, 22.727], [0.894, 10.094, 20.838], [2.039, 4.857, 22.546], [8.543, 8.355, 24.116], [3.292, 1.347, 24.124], [7.461, 1.499, 20.437], [0.877, 6.579, 20.871], [7.286, 4.862, 22.529], [2.345, 1.355, 20.438], [4.443, 10.097, 24.549], [6.1, 6.54, 20.883], [9.689, 10.105, 24.541], [8.539, 1.355, 24.113], [7.283, 1.355, 22.527], [5.088, 2.856, 17.073], [10.084, 3.037, 17.02], [10.012, 1.358, 22.729], [4.757, 1.348, 22.727], [0.827, 3.251, 20.759], [6.131, 4.952, 18.85], [4.762, 4.851, 22.736], [3.292, 8.346, 24.124], [6.109, 3.111, 20.802], [4.801, 6.642, 19.074], [8.54, 4.854, 24.116], [10.393, 10.138, 18.876], [5.874, 10.1, 23.016], [8.631, 6.547, 20.488], [8.859, 4.722, 18.767], [3.537, 4.756, 18.722], [2.036, 1.359, 22.539], [4.76, 8.348, 22.733], [3.404, 6.609, 20.515], [7.25, 6.606, 24.495], [3.596, 8.492, 18.775], [0.631, 6.605, 23.024], [5.879, 6.601, 23.021], [3.295, 4.848, 24.129], [10.072, 2.968, 19.063], [1.524, 6.894, 16.403], [9.582, 1.322, 15.03], [6.277, 1.394, 18.85], [3.125, 8.704, 16.517], [0.946, 8.298, 18.845], [10.279, 10.112, 16.922], [5.408, 0.992, 14.844], [6.1, 8.233, 18.929], [6.087, 1.306, 16.474], [2.463, 5.445, 17.084], [9.184, 6.867, 17.222], [5.895, 9.238, 14.211], [3.157, 5.096, 11.395], [9.177, 9.147, 14.743], [3.761, 1.324, 18.99], [4.092, 6.555, 17.061], [1.042, 1.411, 18.904], [9.347, 3.957, 14.586], [5.025, 10.286, 17.181], [7.451, 5.105, 16.89], [2.222, 2.573, 14.161], [9.987, 7.157, 15.106]]}, "structure_after_r2SCAN": {"cell_angstrom": [10.5, 10.5, 30.0], "elements": "Si O O Si O O O O O O O O O O Si O O O O Si O Si O Si O O O Si O O Si O Si Si O O O O O Si O O Si Si Si Si Si O O O O O O Si Si O O O Si Si Si Si O O O O O O Si Si O O O O Hf O O Hf Hf O O Hf O O O O O Hf Hf O O Hf Hf O O Hf O O O O O Hf O O O Hf Hf Hf O O Hf O O O Hf O O O O O O O O Hf O Hf Hf Hf Hf O O O O O O O O Hf Hf Hf Hf O O O Pb O O O O Ta Ta O Pb Pb O O O O O O Pb Pb Pb", "tags": "1001111100110100100000001010110110011001000101000001100100111100111110012212212222211111122211212111212122211212122211221122112121112212122211111111111111111111111", "positions_angstrom": [[6.287, 5.367, 9.958], [6.033, 1.217, 6.486], [3.886, 8.082, 8.802], [9.761, 4.353, 12.927], [7.398, 3.107, 15.976], [9.749, 7.933, 11.121], [10.172, 10.265, 10.171], [6.84, 3.838, 10.142], [4.447, 2.524, 8.212], [1.002, 2.716, 5.449], [0.817, 3.988, 12.845], [6.863, 10.342, 12.663], [8.086, 0.843, 8.171], [1.309, 7.849, 9.787], [3.244, 1.565, 8.742], [6.092, 9.52, 8.018], [9.387, 5.869, 12.429], [9.304, 9.105, 8.22], [6.905, 5.936, 6.214], [1.547, 9.244, 6.052], [5.449, 5.414, 8.464], [9.769, 4.477, 8.681], [0.288, 3.91, 7.581], [2.596, 6.413, 6.176], [5.503, 1.407, 10.961], [10.462, 9.365, 5.773], [8.013, 1.463, 10.814], [6.982, 0.121, 7.188], [3.886, 8.678, 13.19], [8.767, 3.481, 12.015], [2.14, 1.703, 6.064], [7.651, 6.295, 10.332], [3.418, 9.532, 11.927], [4.805, 9.402, 8.989], [7.857, 9.764, 6.12], [9.208, 3.157, 9.376], [1.765, 9.355, 11.633], [8.753, 5.523, 7.991], [1.642, 5.239, 5.578], [8.974, 3.017, 15.528], [5.622, 3.816, 6.313], [9.032, 7.354, 6.157], [8.516, 5.862, 6.427], [6.828, 0.422, 11.218], [4.952, 2.414, 6.661], [8.922, 10.679, 15.511], [9.152, 8.893, 6.585], [4.192, 6.049, 6.156], [2.104, 0.169, 5.512], [2.278, 7.878, 5.47], [9.487, 4.816, 5.566], [2.989, 2.043, 10.252], [7.462, 0.443, 16.197], [5.515, 5.344, 6.829], [2.284, 7.912, 8.553], [4.581, 9.429, 10.686], [2.138, 6.531, 7.73], [2.01, 1.713, 7.7], [8.75, 10.238, 9.284], [0.482, 8.927, 10.695], [9.202, 6.408, 10.888], [8.164, 3.032, 10.602], [3.814, 0.082, 8.58], [1.738, 9.137, 7.656], [10.198, 5.46, 9.959], [7.432, 9.768, 10.174], [5.151, 5.695, 11.025], [3.81, 3.202, 12.386], [4.041, 1.84, 11.532], [0.465, 4.179, 5.991], [3.65, 2.209, 5.714], [3.428, 0.614, 12.377], [6.949, 10.457, 24.172], [1.701, 3.446, 24.19], [7.112, 8.546, 20.131], [1.702, 10.45, 24.178], [4.145, 6.943, 24.239], [1.965, 8.707, 20.106], [5.574, 3.446, 22.698], [9.389, 3.45, 24.236], [6.949, 3.453, 24.166], [0.329, 10.451, 22.706], [9.39, 6.953, 24.23], [0.821, 5.555, 18.284], [8.7, 9.14, 19.154], [8.745, 1.446, 19.003], [3.081, 3.511, 20.316], [4.536, 3.402, 18.732], [7.236, 5.179, 20.078], [1.701, 6.953, 24.188], [4.145, 3.44, 24.234], [0.331, 3.452, 22.715], [1.916, 5.22, 20.097], [8.334, 3.472, 20.38], [9.714, 5.2, 22.42], [4.637, 10.438, 18.856], [1.737, 8.698, 22.226], [3.19, 10.398, 20.409], [6.108, 10.45, 20.493], [2.255, 4.535, 15.509], [6.986, 8.7, 22.221], [9.76, 7.067, 18.689], [9.712, 8.702, 22.414], [0.611, 10.423, 20.54], [1.74, 5.203, 22.233], [8.244, 8.701, 23.803], [2.993, 1.693, 23.811], [7.145, 1.835, 20.137], [0.584, 6.922, 20.567], [6.987, 5.208, 22.217], [2.077, 1.688, 20.136], [4.144, 10.443, 24.236], [5.805, 6.888, 20.566], [9.39, 10.451, 24.229], [8.24, 1.701, 23.8], [6.984, 1.701, 22.214], [4.809, 3.176, 16.752], [9.87, 3.268, 16.832], [9.713, 1.704, 22.416], [4.458, 1.694, 22.415], [0.537, 3.614, 20.472], [5.873, 5.298, 18.52], [4.463, 5.197, 22.424], [2.993, 8.693, 23.812], [5.805, 3.455, 20.488], [4.534, 6.986, 18.765], [8.241, 5.2, 23.803], [10.119, 10.459, 18.59], [5.575, 10.446, 22.704], [8.33, 6.886, 20.178], [8.611, 5.044, 18.491], [3.279, 5.106, 18.422], [1.737, 1.705, 22.226], [4.461, 8.694, 22.421], [3.123, 6.946, 20.207], [6.951, 6.952, 24.182], [3.333, 8.818, 18.462], [0.332, 6.951, 22.712], [5.58, 6.947, 22.709], [2.996, 5.194, 23.816], [9.771, 3.263, 18.843], [1.31, 7.243, 16.055], [9.324, 1.618, 14.783], [6.004, 1.742, 18.53], [2.961, 8.99, 16.076], [0.679, 8.633, 18.546], [10.072, 10.427, 16.639], [5.301, 1.287, 14.539], [5.846, 8.568, 18.598], [5.863, 1.65, 16.195], [2.224, 5.795, 16.774], [8.932, 7.18, 16.922], [5.899, 9.396, 14.238], [3.123, 5.044, 11.213], [8.894, 9.433, 14.517], [3.485, 1.659, 18.684], [3.877, 6.877, 16.74], [0.761, 1.736, 18.642], [9.23, 4.261, 14.483], [4.755, 10.635, 16.866], [7.22, 5.458, 16.554], [2.141, 2.714, 14.112], [9.785, 7.464, 14.829]]}, "run_times": ["melt and quench of 2 cells with the learned potential PET-MAD, 64 runs (163 atoms): 2,686 to 6,185 s each on 4 vCPUs (AMD EPYC).", "r²SCAN relaxation, 128 runs (163 atoms): 104 to 767 s each on 16 vCPUs (AMD EPYC, Intel Xeon).", "HSE06 single point, 4 runs (163 atoms): 394 to 766 s each on 16 vCPUs (AMD EPYC, Intel Xeon)."]}